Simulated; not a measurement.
{"material": "amorphous SiO₂/largely crystalline HfO₂ with an oxide layer of 75% Nd and 25% Sr", "family": "dipole layers between amorphous silica and largely crystalline hafnia", "design": {"dopant": "Nd", "codopant": "Sr", "share": 25}, "added_cations_1e14_per_cm2": {"Nd": 5.44, "Sr": 1.81}, "method": "Learned potentials made this structure. NEP89 quenched the two films, and PET-MAD relaxed them, and then, with every mass set to 25 u, melted the middle of the stack at 5000 K, held it at 3200 K for 4.5 ps, cooled it to 1400 K in 9 ps and then to 100 K, and relaxed it. r²SCAN in our DFT code at 500 eV (PAW, Γ point, dipole correction) then relaxed it for up to 12 steps, towards 0.12 eV/Å. Atoms tagged 0 stayed where the potentials put them, and those tagged 2 moved as one body. The undoped stacks' and crystalline oxides' values were calculated beforehand in our DFT code, with the same PAW files. A threshold shift is the vacuum step of a blank, which is the same stack with a layer of HfO₂, less this stack's. The learned potential is poor for open 4f shells, so it melted La in place of Nd, and only the DFT relaxation tells the two apart. There Nd is trivalent, with its 4f electrons held in the core, so their levels are left out of the gap.", "check_against_measurements": "This method missed its check: for six elements, differences between mean shifts were 0.32 V off, where 0.25 was allowed and predicting no change gives 0.44. That supports a large change's direction, and not its size. The other quantities are unchecked. No measured shift was compared for Nd. Measured with Sr alone, in other stacks: the most negative of five caps of unknown dose (Kirsch et al., Applied Physics Letters, 2008), whose shifts were 0.25 to 0.6 V in size (Sivasubramani et al., VLSI Symposium 2007).", "limits": "There is no silicon channel, gate metal or fixed charge, and the layer was put at the interface by hand. The potentials have no explicit long-range electrostatics. PET-MAD's energies favour large dipoles more than r²SCAN's do, so it probably exaggerates differences between layers. The slab's free faces can set its gap. The melt's height is fixed by an assumed volume for each oxide, which the added thickness mostly repeats.", "note": "This is one small glass. Its step scatters from glass to glass by 0.6 to 1.2 V, depending on the layer, so only the mean of many is a prediction. A state's shares are as our DFT code divides it among the atoms, and another division would give other shares.", "caution": "Some of these results are doubtful; see the notes after them.", "zero_of_the_shifts": "The blank only adds HfO₂ to HfO₂, which should shift nothing, yet its vacuum step lies 0.26 ± 0.05 V from that of the stack with no layer, for an unknown cause. So the zero of these shifts is unsure by about that much, and those from the blank were mostly more negative than the measured ones.", "threshold_shift_of_all_cells_V": {"mean": -0.916, "standard_error": 0.079, "cells": 127, "mean_from_the_stack_with_no_layer": -0.652}, "r2SCAN": {"vacuum_step_hafnia_less_silica_eV": -0.995, "slab_gap_eV": 3.709, "highest_filled_state_shares": {"O": 0.93, "Si": 0.01, "Hf": 0.02, "Nd": 0.05, "Sr": 0.0}, "lowest_empty_state_shares": {"O": 0.4, "Si": 0.0, "Hf": 0.6, "Nd": 0.0, "Sr": 0.0}, "threshold_shift_V": -0.796, "largest_force_left_eV_per_angstrom": 0.906, "dopants": {"Nd": {"effective_coordination_number": 4.82, "oxygen_bond_angstrom": 2.353, "share_of_its_oxygens_on_Si": 0.52, "share_of_its_oxygens_on_Hf": 0.52}, "Sr": {"effective_coordination_number": 6.33, "oxygen_bond_angstrom": 2.57, "share_of_its_oxygens_on_Si": 0.69, "share_of_its_oxygens_on_Hf": 0.31}}, "Si_O_Si_bridges": 41, "oxygens_on_one_Si": 14, "O_O_bonds": 0}, "structure_from_the_learned_potentials": {"cell_angstrom": [10.5, 10.5, 29.0], "elements": "O O Si O Si O Si O O O O Si O Si O O Si O O O O O O Si O O O O Si O O O Si Si Si O O Si O O Si O Si O O Si Si O O Si O Si Si O Si Si O O O O O O O O O O O Si O O Si Si Hf O O Hf O Hf Hf O O O O O O Hf O Hf O O O O O Hf Hf O Hf Hf O O Hf Hf O O Hf Hf Hf O O Hf O Hf O O O O O O Hf Hf O O O Hf O Hf O O O O O O O O O O O O Hf O O O Hf Hf Nd O O Nd O O Nd Nd O O O O O Sr Nd O Sr O Nd", "tags": "1110001100010010101011111100111101111010010011000101000010111001101101012222221122122222112122221221112112112121112222121212112111211111211211211111111111111111111", "positions_angstrom": [[7.955, 2.936, 10.177], [3.111, 6.736, 12.408], [0.556, 5.663, 10.052], [10.055, 2.446, 8.836], [4.059, 4.326, 5.886], [10.076, 6.903, 7.678], [1.519, 6.545, 12.823], [6.79, 9.995, 10.814], [9.13, 8.247, 5.799], [6.52, 6.773, 7.641], [8.006, 0.011, 5.731], [5.247, 9.612, 10.512], [5.602, 4.932, 5.82], [1.937, 6.441, 5.578], [1.004, 7.204, 9.636], [5.473, 0.71, 6.468], [4.185, 5.723, 11.55], [7.048, 4.171, 7.873], [6.402, 4.831, 10.3], [9.766, 10.467, 7.584], [9.06, 0.363, 10.064], [5.345, 8.374, 9.462], [4.376, 0.404, 9.932], [4.056, 1.738, 9.101], [5.509, 2.537, 9.139], [8.109, 5.942, 12.128], [3.003, 5.303, 5.04], [2.064, 6.485, 7.203], [8.222, 0.005, 11.43], [4.162, 4.311, 12.291], [1.472, 4.723, 9.11], [3.517, 2.97, 15.367], [3.913, 1.186, 6.312], [7.009, 6.202, 11.031], [6.743, 3.585, 9.311], [4.526, 9.275, 11.888], [0.899, 5.614, 11.642], [9.46, 9.825, 6.094], [3.758, 5.541, 9.957], [7.665, 1.368, 7.926], [1.809, 9.397, 5.835], [7.617, 7.284, 9.917], [6.841, 5.403, 6.817], [6.835, 9.361, 7.844], [5.556, 6.617, 11.723], [9.597, 3.303, 10.189], [6.793, 7.977, 8.7], [0.389, 10.054, 5.31], [3.007, 0.001, 5.603], [10.37, 0.761, 15.345], [3.948, 2.685, 5.594], [3.047, 4.46, 8.958], [1.074, 7.456, 8.038], [0.328, 6.162, 5.273], [9.141, 1.09, 8.6], [9.542, 6.713, 6.151], [0.094, 10.038, 14.294], [3.537, 4.511, 7.366], [3.141, 2.957, 9.672], [4.088, 1.501, 13.239], [9.621, 4.94, 9.847], [3.166, 1.264, 7.758], [1.465, 8.93, 7.398], [7.849, 1.192, 12.425], [0.87, 8.041, 12.893], [2.218, 7.992, 5.073], [9.041, 9.315, 12.242], [4.131, 1.562, 14.856], [8.254, 5.712, 6.038], [10.383, 3.004, 11.518], [6.946, 0.243, 6.974], [9.977, 8.784, 13.465], [9.839, 8.815, 23.523], [2.835, 2.317, 21.954], [8.084, 4.721, 23.95], [8.087, 0.907, 22.434], [9.833, 2.32, 21.951], [4.586, 0.907, 22.438], [3.332, 10.159, 17.393], [4.265, 3.618, 19.671], [2.835, 7.565, 21.938], [1.087, 9.959, 23.955], [8.061, 0.743, 20.232], [8.09, 9.964, 23.955], [9.837, 5.038, 22.135], [6.337, 8.816, 23.527], [6.335, 10.292, 22.145], [1.088, 6.153, 22.418], [9.275, 7.058, 17.725], [7.347, 8.576, 18.995], [4.583, 9.963, 23.96], [2.788, 8.21, 17.849], [9.842, 7.566, 21.935], [2.837, 3.571, 23.536], [6.336, 3.574, 23.531], [8.084, 2.278, 23.907], [2.827, 5.066, 19.422], [9.835, 3.572, 23.533], [9.838, 10.292, 22.139], [1.418, 6.58, 20.144], [9.765, 0.255, 18.721], [8.514, 5.043, 17.579], [4.588, 2.276, 23.911], [9.847, 2.305, 18.268], [6.276, 7.105, 19.718], [1.087, 0.906, 22.433], [9.942, 3.233, 19.96], [3.436, 0.129, 15.395], [1.086, 7.517, 23.893], [9.877, 7.131, 19.662], [1.087, 4.715, 23.951], [7.252, 1.658, 16.53], [2.578, 5.2, 17.53], [7.273, 3.595, 16.836], [6.337, 5.039, 22.13], [8.089, 7.523, 23.889], [6.332, 2.318, 21.95], [2.838, 5.036, 22.137], [3.021, 8.308, 19.864], [8.087, 6.156, 22.416], [7.735, 5.947, 15.808], [4.588, 4.72, 23.951], [7.915, 3.7, 19.757], [2.836, 8.814, 23.525], [10.017, 5.062, 19.1], [6.354, 10.306, 19.226], [1.082, 2.272, 23.908], [0.323, 0.221, 16.869], [1.577, 3.529, 19.699], [8.086, 6.425, 20.378], [6.339, 7.568, 21.937], [1.301, 5.762, 14.201], [10.047, 4.682, 16.323], [10.46, 8.993, 19.326], [0.812, 1.186, 20.273], [6.79, 4.106, 14.033], [4.59, 7.522, 23.889], [2.91, 1.639, 17.83], [6.12, 2.865, 19.924], [2.836, 10.29, 22.142], [6.485, 6.073, 18.041], [4.31, 6.349, 20.208], [4.587, 6.154, 22.416], [2.797, 1.765, 19.801], [4.123, 8.665, 13.851], [5.477, 7.516, 15.173], [9.27, 7.774, 14.516], [8.974, 5.149, 14.045], [2.754, 10.202, 19.426], [6.231, 1.73, 18.356], [6.12, 2.628, 12.536], [5.584, 5.028, 15.673], [8.027, 0.034, 17.635], [5.251, 9.946, 17.512], [4.963, 8.786, 19.925], [0.803, 1.996, 14.85], [5.743, 1.472, 15.246], [1.998, 2.972, 12.742], [7.465, 8.133, 16.417], [4.798, 1.102, 20.352], [0.917, 6.845, 16.451], [8.831, 1.271, 15.397], [1.415, 3.188, 16.725]]}, "structure_after_r2SCAN": {"cell_angstrom": [10.5, 10.5, 29.0], "elements": "O O Si O Si O Si O O O O Si O Si O O Si O O O O O O Si O O O O Si O O O Si Si Si O O Si O O Si O Si O O Si Si O O Si O Si Si O Si Si O O O O O O O O O O O Si O O Si Si Hf O O Hf O Hf Hf O O O O O O Hf O Hf O O O O O Hf Hf O Hf Hf O O Hf Hf O O Hf Hf Hf O O Hf O Hf O O O O O O Hf Hf O O O Hf O Hf O O O O O O O O O O O O Hf O O O Hf Hf Nd O O Nd O O Nd Nd O O O O O Sr Nd O Sr O Nd", "tags": "1110001100010010101011111100111101111010010011000101000010111001101101012222221122122222112122221221112112112121112222121212112111211111211211211111111111111111111", "positions_angstrom": [[7.875, 2.917, 10.123], [3.057, 6.899, 12.172], [0.522, 5.645, 9.954], [10.055, 2.446, 8.836], [4.059, 4.326, 5.886], [10.076, 6.903, 7.678], [1.515, 6.473, 12.69], [6.825, 10.15, 10.448], [9.13, 8.247, 5.799], [6.52, 6.773, 7.641], [8.006, 0.011, 5.731], [5.289, 9.621, 10.433], [5.602, 4.932, 5.82], [1.937, 6.441, 5.578], [1.0, 7.196, 9.625], [5.473, 0.71, 6.468], [4.219, 5.822, 11.504], [7.048, 4.171, 7.873], [6.349, 4.89, 10.226], [9.766, 10.467, 7.584], [9.183, 0.359, 10.044], [5.31, 8.347, 9.434], [4.336, 0.38, 9.889], [4.004, 1.735, 9.107], [5.46, 2.542, 9.199], [8.127, 5.73, 12.088], [3.003, 5.303, 5.04], [2.064, 6.485, 7.203], [8.231, -0.098, 11.285], [4.217, 4.521, 12.433], [1.449, 4.701, 9.025], [3.399, 2.906, 14.92], [3.913, 1.186, 6.312], [7.048, 6.173, 11.036], [6.678, 3.627, 9.303], [4.855, 9.462, 11.949], [0.931, 5.519, 11.516], [9.46, 9.825, 6.094], [3.744, 5.521, 9.941], [7.665, 1.368, 7.926], [1.809, 9.397, 5.835], [7.624, 7.297, 9.92], [6.841, 5.403, 6.817], [6.835, 9.361, 7.844], [5.594, 6.691, 11.664], [9.487, 3.336, 10.132], [6.793, 7.977, 8.7], [0.389, 10.054, 5.31], [3.007, 0.001, 5.603], [10.209, 0.904, 14.78], [3.948, 2.685, 5.594], [3.033, 4.458, 8.942], [1.074, 7.456, 8.038], [0.328, 6.162, 5.273], [9.141, 1.09, 8.6], [9.542, 6.713, 6.151], [-0.034, 10.272, 13.639], [3.537, 4.511, 7.366], [3.093, 2.955, 9.687], [3.641, 1.567, 12.675], [9.583, 4.944, 9.725], [3.166, 1.264, 7.758], [1.465, 8.93, 7.398], [7.846, 1.003, 12.352], [0.755, 7.91, 12.902], [2.218, 7.992, 5.073], [8.917, 9.063, 11.949], [3.768, 1.469, 14.288], [8.254, 5.712, 6.038], [10.09, 3.113, 11.574], [6.946, 0.243, 6.974], [9.871, 8.832, 13.248], [9.442, 8.809, 22.849], [2.438, 2.312, 21.28], [7.687, 4.716, 23.276], [7.691, 0.902, 21.761], [9.436, 2.314, 21.278], [4.189, 0.902, 21.764], [2.426, 10.189, 16.719], [3.937, 3.531, 19.027], [2.439, 7.559, 21.264], [0.69, 9.954, 23.281], [7.594, 0.684, 19.454], [7.693, 9.958, 23.282], [9.44, 5.032, 21.461], [5.941, 8.81, 22.853], [5.939, 10.286, 21.472], [0.692, 6.147, 21.744], [8.842, 6.914, 17.117], [6.754, 8.523, 18.082], [4.187, 9.957, 23.287], [2.132, 8.197, 17.177], [9.445, 7.56, 21.261], [2.441, 3.565, 22.862], [5.94, 3.568, 22.857], [7.688, 2.272, 23.233], [2.524, 5.011, 18.845], [9.438, 3.566, 22.86], [9.442, 10.286, 21.466], [1.04, 6.544, 19.5], [9.137, 0.194, 18.03], [8.12, 4.905, 16.95], [4.191, 2.27, 23.237], [9.462, 2.187, 17.634], [5.875, 7.029, 18.993], [0.69, 0.901, 21.76], [9.623, 3.144, 19.293], [2.888, 0.128, 14.732], [0.69, 7.511, 23.22], [9.495, 7.048, 19.012], [0.69, 4.71, 23.278], [6.893, 1.602, 15.721], [2.313, 5.263, 16.981], [6.865, 3.483, 16.226], [5.94, 5.033, 21.456], [7.693, 7.517, 23.215], [5.935, 2.312, 21.277], [2.442, 5.03, 21.464], [2.553, 8.266, 19.166], [7.691, 6.15, 21.742], [7.494, 5.694, 15.072], [4.192, 4.714, 23.278], [7.553, 3.61, 19.065], [2.44, 8.808, 22.852], [9.648, 4.99, 18.482], [5.664, 10.201, 18.333], [0.686, 2.267, 23.234], [0.154, 0.207, 16.233], [1.223, 3.503, 18.964], [7.681, 6.449, 19.7], [5.942, 7.563, 21.263], [1.542, 5.553, 13.99], [9.736, 4.521, 15.74], [9.912, 8.962, 18.622], [0.442, 1.216, 19.677], [6.657, 3.371, 13.58], [4.194, 7.516, 23.215], [2.395, 1.662, 17.213], [5.798, 2.713, 19.164], [2.44, 10.284, 21.468], [6.149, 5.926, 17.377], [3.96, 6.292, 19.579], [4.19, 6.149, 21.743], [2.402, 1.724, 19.164], [3.866, 8.675, 13.671], [5.137, 7.257, 14.713], [9.202, 8.14, 14.508], [8.741, 4.048, 13.63], [2.257, 10.163, 18.807], [5.806, 1.622, 17.536], [5.855, 2.038, 12.093], [5.349, 4.857, 14.831], [7.598, -0.066, 16.737], [4.393, 9.937, 16.84], [4.488, 8.692, 19.227], [0.594, 2.192, 14.32], [5.373, 1.057, 14.486], [1.923, 3.243, 12.455], [7.164, 7.86, 15.784], [4.413, 1.011, 19.652], [0.421, 6.856, 15.826], [8.707, 1.547, 14.86], [1.247, 3.376, 16.182]]}, "notes_on_the_results": {"known_limit": "Where our DFT code holds a lanthanide's 4f shell in the core, it uses pslibrary's PAW files with an added f projector. That projector was set by agreement with VASP, so a repeat in VASP isn't wholly independent. "}, "run_times": ["melt and quench of 2 cells with the learned potential PET-MAD, 64 runs (163 atoms): 2,033 to 6,012 s each on 4 vCPUs (AMD EPYC, Intel Xeon).", "r²SCAN relaxation in our DFT code, 127 runs (163 atoms): 137 to 803 s each on 16 vCPUs (AMD EPYC, Intel Xeon).", "HSE06 single point in our DFT code, 4 runs (163 atoms): 498 to 912 s each on 16 vCPUs (AMD EPYC, Intel Xeon)."]}